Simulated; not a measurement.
{"formula": "KAgF3", "space_group": "Pnma", "property": "dielectric response", "method": {"name": "PBEsol+U (U = 5 eV on Ag) perturbation theory, at 0 K, in its magnetic order", "program": "dft", "known_error": "In our tests of PBEsol on magnetic insulators, nearly all with a U, the electronic permittivity was typically 17% above the measured one (17 crystals, whose mean errors ran from 5 to 40%), and the static one typically 15% off, mostly too high, and at worst by about 43% (19, many measured at room temperature), but no tested crystal had a moment on a 4d or 5d metal."}, "notes": ["The indices and the reflectance, at normal incidence, hold well below the gap and above the vibrations, and the polarisability is by Clausius and Mossotti's relation. A single permittivity is a mean over directions, and the single index and the reflectance follow from the mean electronic permittivity. The principal indices are listed lowest first, and the birefringence is their spread.", "Tensors have x along a and y in the plane of a and b, and a Born tensor is that of the atom at its site's listed position, with a row for each direction of the field. An element's sites are numbered in the structure's order.", "The listed frequencies are harmonic, at Γ and transverse, with each degenerate set given once. Stability away from Γ wasn't calculated.", "The remaining notes are on the crystal's structure and ground state.", "r²SCAN can choose the wrong magnetic order, or give one to a crystal that really has none."], "caution": "Some of these results are doubtful; see the notes after them.", "values": {"static_permittivity": 8.08, "electronic_permittivity": 4.1, "ionic_permittivity": 3.98, "refractive_index": 2.02, "principal_refractive_indices": [1.773, 1.83, 2.407], "birefringence": 0.634, "reflectance_below_the_gap": 0.115, "electronic_polarisability_Å3_per_formula_unit": 9.84, "static_permittivity_tensor": [[6.68, 0, 0], [0, 10.2, 0], [0, 0, 7.38]], "electronic_permittivity_tensor": [[3.14, 0, 0], [0, 5.79, 0], [0, 0, 3.35]], "born_charges_e": [{"site": "K", "mean": 1.19, "tensor": [[1.14, 0, 0.08], [0, 1.19, 0], [-0.22, 0, 1.25]]}, {"site": "Ag", "mean": 2.16, "tensor": [[1.77, -0.17, 0.34], [-0.19, 2.55, 0.27], [0.09, -0.14, 2.15]]}, {"site": "F1", "mean": -1.17, "tensor": [[-0.63, 0, 0.09], [0, -2.24, 0], [0.13, 0, -0.64]]}, {"site": "F2", "mean": -1.09, "tensor": [[-1.15, -0.05, -0.55], [-0.02, -0.75, -0.04], [-0.4, -0.12, -1.38]]}], "infrared_active_frequencies_cm-1": [67, 69, 81, 97, 114, 117, 126, 126, 127, 145, 145, 152, 153, 160, 183, 189, 199, 209, 214, 245, 267, 421, 427, 427, 429], "permittivity_that_each_adds": [0.08, 0.01, 0.06, 0.5, 0.39, 0.24, 0.14, 0.07, 0.33, 0.01, 0.15, 0.03, 0.08, 0.05, 0.45, 0.42, 0.05, 0.12, 0.01, 0.08, 0.0, 0.03, 0.15, 0.22, 0.31], "other_optical_frequencies_cm-1": [59, 63, 76, 87, 91, 97, 98, 99, 111, 112, 120, 122, 127, 132, 137, 139, 157, 160, 164, 172, 192, 194, 212, 214, 269, 328, 345, 350, 398, 399, 422, 427], "highest_polar_longitudinal_frequency_cm-1": 473}, "measured": ["Measured: highest zone-centre phonon 464 cm⁻¹ (powder, 123 K, Raman)."], "structure": {"cell": {"a": 6.371, "b": 8.358, "c": 6.039}, "sites": [["K", "4c", 0.0553, 0.25, 0.5113], ["Ag", "4a", 0, 0, 0], ["F", "4c", -0.0166, 0.25, 0.067], ["F", "8d", 0.1869, 0.5347, 0.2785]], "relaxed_in": "r²SCAN", "starting_structure": "a measured one from the Crystallography Open Database"}, "ground_state": {"method": "r²SCAN", "program": "dft", "energy_above_hull_meV_per_atom": 0, "magnetic_order": "antiferromagnetic"}, "notes_on_the_results": {"notes": ["In r²SCAN the gap is under 0.3 eV, so the crystal was relaxed again in PBEsol+U, with a U of 5 eV on Ag. These results are for that crystal, and the structure that is given is the one from which it began. The new cell is 1.0% larger, and its gap on the k-mesh is 0.94 eV.", "The k-mesh may be coarse for the vibrations. It wasn't refined further, since a small error in their forces would change the static permittivity by under 4%.", "The least direct gap is only 0.94 eV in PBEsol+U, whose gaps are usually too narrow, so the electronic permittivity and the figures that grow with it may be too large. In our tests r²SCAN's ε∞ was 7% above measurement in GaAs, but 29% in Cu₂O, whose band edge has d states.", "Of the 3.98 that the ions add to the mean permittivity, 0.50 comes from the vibration at 97 cm⁻¹ (kinetic energy 57% K, 28% Ag and 15% F), 0.45 from that at 183 cm⁻¹ (71% F and 21% Ag) and 0.42 from that at 189 cm⁻¹ (83% F and 13% Ag). The polar vibrations' mean frequency, weighted by what each adds and taken over inverse squares, is 142 cm⁻¹. That leaves out those under 81 cm⁻¹, which together add only 0.09.", "The lowest optical vibration's kinetic energy is 61% Ag, 26% F and 13% K, and the highest one's 85% F and 15% Ag.", "With so narrow a gap the electronic permittivity can be far off.", "The structure's symmetry forbids piezoelectricity.", "The remaining notes are on the crystal's structure and ground state.", "The crystal's relaxation moved far from the starting structure.", "Without a U, the gap in r²SCAN of a compound with moments on an open d shell can be several times too narrow."]}, "run_times": {"this_property": ["PBEsol+U single point, 4 runs (20 atoms, spin-polarised): from 11 s (36 k-points) to 15 s (3×3×3 k-mesh, light settings) on 4 vCPUs (AMD EPYC), summing to 49 s.", "PBEsol+U single point, 2 runs (20 atoms, spin-polarised): 25 s (192 k-points) and 53 s (120 k-points) on 16 vCPUs (AMD EPYC).", "PBEsol+U search for the lowest filling of the orbitals, 2 runs (20 atoms, 8 k-points, spin-polarised, light settings): 14 s each on 4 vCPUs (AMD EPYC).", "PBEsol+U relaxation (20 atoms, 72 k-points, spin-polarised, 7 steps): 18 s on 16 vCPUs (AMD EPYC).", "PBEsol+U single point with band energies, 2 runs (20 atoms, 120 k-points, spin-polarised): 19 s (bands at 31 k-points) and 32 s (bands at 140 k-points) on 16 vCPUs (AMD EPYC).", "PBEsol+U DFPT Γ-point phonons, permittivity and Born charges with their ground state (20 atoms, 72 k-points, further k-points of its own for the field's response, spin-polarised): 5.5 min on 16 vCPUs (AMD EPYC).", "Together these used 2.2 vCPU-hours."]}}